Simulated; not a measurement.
{"series": "Core levels after adsorption of compounds of Mo on bare Ir(111)", "what_changes": "the ligands", "about": "These values are gathered from the members' own records, and the series may have further members that aren't given here. A pair of members is compared in the methods that have both. The methods disagree on it if two put it in opposite orders, each by more than any stated margin, and it's otherwise too close to tell if one is within that margin. Signs are counted likewise. A percentage is null where the mean size is within the margin. Agreement between methods doesn't show that they're right.", "quantities": [{"quantity": "Mo 3d5/2 binding energy from the Fermi level, in eV", "methods_and_checks": ["Plane-wave PAW DFT in VASP 6.6.1, as the difference of total energies with and without a core hole, corrected on a surface for the hole's periodic images. Each functional takes the same structure, which r²SCAN+rVV10 in our DFT code relaxed, mostly from a learned potential's proposal. Each element's binding energies are tied to one measured line, so the functionals' agreement on their size shows little, and it's their changes between members that test them. The runs have a frozen core, and on our test molecules r²SCAN's 2p shifts of Al, Si, P and S were on average 6 to 7% larger than all-electron PySCF's, by up to 0.6 eV, and some metals' were off by as large a share or more. A small shift whose initial- and final-state parts nearly cancel can be off by a larger one. A member with unlike atoms of an element gives the sort that its note names. Unless the quantity names an element, that atom can be of another element from one member to the next, as the one that binds comes first. Outside metals each face has its own zero, its vacuum level, so a change of binding energy between faces includes that of their potentials, and spectra wouldn't show it as it stands. Members can differ in their site and coverage, and their own records have the known errors."], "members": [{"member": "MoO2Cl2", "note": "3d5/2 of Mo in MoO2Cl2, bonded to 2 O and 2 Cl, and to 2 Ir of the surface; its own record has a doubt; its sort is unchecked against measurements", "r²SCAN": 229.61, "RPBE": 229.43, "PBEsol": 229.39}, {"member": "MoOCl4", "note": "3d5/2 of Mo in MoOCl4, bonded to O and 4 Cl, and to 2 Ir of the surface; its own record has a doubt; its sort is unchecked against measurements", "r²SCAN": 229.37, "RPBE": 229.22, "PBEsol": 229.21}, {"member": "MoCl5", "note": "3d5/2 of Mo in MoCl5, bonded to 5 Cl, and to 3 Ir of the surface; its own record has a doubt; its sort is unchecked against measurements", "r²SCAN": 228.86, "RPBE": 228.7, "PBEsol": 228.68}, {"member": "MoF6", "note": "3d5/2 of Mo in MoF6, bonded to 6 F, and to Ir of the surface; its own record has a doubt; its sort is unchecked against measurements", "r²SCAN": 230.88, "RPBE": 230.64, "PBEsol": 230.63}], "agreement": {"margin": 0.1, "all methods": {"on_each_member's_sign": {"agree": 4, "disagree": 0}, "on_each_pair's_order": {"agree": 6, "disagree": 0}}, "RPBE against r²SCAN": {"on_each_member's_sign": {"agree": 4, "disagree": 0}, "on_each_pair's_order": {"agree": 6, "disagree": 0}, "mean_difference": -0.183, "mean_absolute_difference_as_percent_of_the_mean_size": 0.1, "mean_absolute_difference_in_changes_between_members_as_percent_of_their_mean_size": 4.6}, "PBEsol against r²SCAN": {"on_each_member's_sign": {"agree": 4, "disagree": 0}, "on_each_pair's_order": {"agree": 6, "disagree": 0}, "mean_difference": -0.203, "mean_absolute_difference_as_percent_of_the_mean_size": 0.1, "mean_absolute_difference_in_changes_between_members_as_percent_of_their_mean_size": 4.9}}}, {"quantity": "shift of the named atom's line from the free molecule's, in eV", "methods_and_checks": ["Plane-wave PAW DFT in VASP 6.6.1, as the difference of total energies with and without a core hole, corrected on a surface for the hole's periodic images. Each functional takes the same structure, which r²SCAN+rVV10 in our DFT code relaxed, mostly from a learned potential's proposal. Each element's binding energies are tied to one measured line, so the functionals' agreement on their size shows little, and it's their changes between members that test them. The runs have a frozen core, and on our test molecules r²SCAN's 2p shifts of Al, Si, P and S were on average 6 to 7% larger than all-electron PySCF's, by up to 0.6 eV, and some metals' were off by as large a share or more. A small shift whose initial- and final-state parts nearly cancel can be off by a larger one. A member with unlike atoms of an element gives the sort that its note names. Unless the quantity names an element, that atom can be of another element from one member to the next, as the one that binds comes first. Outside metals each face has its own zero, its vacuum level, so a change of binding energy between faces includes that of their potentials, and spectra wouldn't show it as it stands. Members can differ in their site and coverage, and their own records have the known errors."], "members": [{"member": "MoO2Cl2", "note": "3d5/2 of Mo in MoO2Cl2, bonded to 2 O and 2 Cl, and to 2 Ir of the surface; counted from free MoO2Cl2's Mo bonded to 2 O and 2 Cl; its own record has a doubt; its sort is unchecked against measurements", "r²SCAN": -4.44, "RPBE": -4.37, "PBEsol": -4.11}, {"member": "MoOCl4", "note": "3d5/2 of Mo in MoOCl4, bonded to O and 4 Cl, and to 2 Ir of the surface; counted from free MoOCl4's Mo bonded to O and 4 Cl; its own record has a doubt; its sort is unchecked against measurements", "r²SCAN": -5.15, "RPBE": -4.98, "PBEsol": -4.68}, {"member": "MoF6", "note": "3d5/2 of Mo in MoF6, bonded to 6 F, and to Ir of the surface; counted from free MoF6's Mo bonded to 6 F; its own record has a doubt; its sort is unchecked against measurements", "r²SCAN": -7.23, "RPBE": -6.93, "PBEsol": -6.63}], "agreement": {"margin": 0.1, "all methods": {"on_each_member's_sign": {"agree": 3, "disagree": 0}, "on_each_pair's_order": {"agree": 3, "disagree": 0}}, "RPBE against r²SCAN": {"on_each_member's_sign": {"agree": 3, "disagree": 0}, "on_each_pair's_order": {"agree": 3, "disagree": 0}, "mean_difference": 0.18, "mean_absolute_difference_as_percent_of_the_mean_size": 3.2, "mean_absolute_difference_in_changes_between_members_as_percent_of_their_mean_size": 8.2}, "PBEsol against r²SCAN": {"on_each_member's_sign": {"agree": 3, "disagree": 0}, "on_each_pair's_order": {"agree": 3, "disagree": 0}, "mean_difference": 0.467, "mean_absolute_difference_as_percent_of_the_mean_size": 8.3, "mean_absolute_difference_in_changes_between_members_as_percent_of_their_mean_size": 9.7}}}, {"quantity": "Cl 2p3/2 binding energy from the Fermi level, in eV", "methods_and_checks": ["Plane-wave PAW DFT in VASP 6.6.1, as the difference of total energies with and without a core hole, corrected on a surface for the hole's periodic images. Each functional takes the same structure, which r²SCAN+rVV10 in our DFT code relaxed, mostly from a learned potential's proposal. Each element's binding energies are tied to one measured line, so the functionals' agreement on their size shows little, and it's their changes between members that test them. The runs have a frozen core, and on our test molecules r²SCAN's 2p shifts of Al, Si, P and S were on average 6 to 7% larger than all-electron PySCF's, by up to 0.6 eV, and some metals' were off by as large a share or more. A small shift whose initial- and final-state parts nearly cancel can be off by a larger one. A member with unlike atoms of an element gives the sort that its note names. Unless the quantity names an element, that atom can be of another element from one member to the next, as the one that binds comes first. Outside metals each face has its own zero, its vacuum level, so a change of binding energy between faces includes that of their potentials, and spectra wouldn't show it as it stands. Members can differ in their site and coverage, and their own records have the known errors."], "members": [{"member": "MoO2Cl2", "note": "2p3/2 of Cl in MoO2Cl2, bonded to Mo, and to Ir of the surface; the mean of 1 at 197.64 and 1 at 198.47 in r²SCAN; its own record has a doubt; its sort is unchecked against measurements", "r²SCAN": 198.06, "RPBE": 198.14, "PBEsol": 198.18}, {"member": "MoOCl4", "note": "2p3/2 of Cl in MoOCl4, bonded to Mo, and to Ir of the surface; the mean of 1 at 197.54 and 2 at 198.01 in r²SCAN; its own record has a doubt; its sort is unchecked against measurements", "r²SCAN": 197.85, "RPBE": 197.96, "PBEsol": 198.01}, {"member": "MoCl5", "note": "2p3/2 of Cl in MoCl5, bonded to Mo, and to Ir of the surface; the mean of 2 at 197.94 and 2 at 198.34 in r²SCAN; its sort is unchecked against measurements", "r²SCAN": 198.14, "RPBE": 198.24, "PBEsol": 198.3}], "agreement": {"margin": 0.1, "all methods": {"on_each_member's_sign": {"agree": 3, "disagree": 0}, "on_each_pair's_order": {"agree": 2, "disagree": 0, "too_close_to_tell": 1}}, "RPBE against r²SCAN": {"on_each_member's_sign": {"agree": 3, "disagree": 0}, "on_each_pair's_order": {"agree": 2, "disagree": 0, "too_close_to_tell": 1}, "mean_difference": 0.0967, "mean_absolute_difference_as_percent_of_the_mean_size": 0.0, "mean_absolute_difference_in_changes_between_members_as_percent_of_their_mean_size": 10.3}, "PBEsol against r²SCAN": {"on_each_member's_sign": {"agree": 3, "disagree": 0}, "on_each_pair's_order": {"agree": 2, "disagree": 0, "too_close_to_tell": 1}, "mean_difference": 0.147, "mean_absolute_difference_as_percent_of_the_mean_size": 0.1, "mean_absolute_difference_in_changes_between_members_as_percent_of_their_mean_size": 13.8}}}, {"quantity": "O 1s binding energy from the Fermi level, in eV", "methods_and_checks": ["Plane-wave PAW DFT in VASP 6.6.1, as the difference of total energies with and without a core hole, corrected on a surface for the hole's periodic images. Each functional takes the same structure, which r²SCAN+rVV10 in our DFT code relaxed, mostly from a learned potential's proposal. Each element's binding energies are tied to one measured line, so the functionals' agreement on their size shows little, and it's their changes between members that test them. The runs have a frozen core, and on our test molecules r²SCAN's 2p shifts of Al, Si, P and S were on average 6 to 7% larger than all-electron PySCF's, by up to 0.6 eV, and some metals' were off by as large a share or more. A small shift whose initial- and final-state parts nearly cancel can be off by a larger one. A member with unlike atoms of an element gives the sort that its note names. Unless the quantity names an element, that atom can be of another element from one member to the next, as the one that binds comes first. Outside metals each face has its own zero, its vacuum level, so a change of binding energy between faces includes that of their potentials, and spectra wouldn't show it as it stands. Members can differ in their site and coverage, and their own records have the known errors."], "members": [{"member": "MoO2Cl2", "note": "1s of O in MoO2Cl2, bonded to Mo, and to Ir of the surface; its own record has a doubt; its sort is unchecked against measurements", "r²SCAN": 529.64, "RPBE": 529.72, "PBEsol": 529.9}, {"member": "MoOCl4", "note": "1s of O in MoOCl4, bonded to Mo, and to Ir of the surface; its own record has a doubt; its sort is unchecked against measurements", "r²SCAN": 530.12, "RPBE": 530.18, "PBEsol": 530.37}], "agreement": {"margin": 0.1, "all methods": {"on_each_member's_sign": {"agree": 2, "disagree": 0}, "on_each_pair's_order": {"agree": 1, "disagree": 0}}, "RPBE against r²SCAN": {"on_each_member's_sign": {"agree": 2, "disagree": 0}, "on_each_pair's_order": {"agree": 1, "disagree": 0}, "mean_difference": 0.07, "mean_absolute_difference_as_percent_of_the_mean_size": 0.0, "mean_absolute_difference_in_changes_between_members_as_percent_of_their_mean_size": 4.2}, "PBEsol against r²SCAN": {"on_each_member's_sign": {"agree": 2, "disagree": 0}, "on_each_pair's_order": {"agree": 1, "disagree": 0}, "mean_difference": 0.255, "mean_absolute_difference_as_percent_of_the_mean_size": 0.0, "mean_absolute_difference_in_changes_between_members_as_percent_of_their_mean_size": 2.1}}}, {"quantity": "shift from the substrate's own line, of a surface atom that the species has changed, in eV", "methods_and_checks": ["Plane-wave PAW DFT in VASP 6.6.1, as the difference of total energies with and without a core hole, corrected on a surface for the hole's periodic images. Each functional takes the same structure, which r²SCAN+rVV10 in our DFT code relaxed, mostly from a learned potential's proposal. Each element's binding energies are tied to one measured line, so the functionals' agreement on their size shows little, and it's their changes between members that test them. The runs have a frozen core, and on our test molecules r²SCAN's 2p shifts of Al, Si, P and S were on average 6 to 7% larger than all-electron PySCF's, by up to 0.6 eV, and some metals' were off by as large a share or more. A small shift whose initial- and final-state parts nearly cancel can be off by a larger one. A member with unlike atoms of an element gives the sort that its note names. Unless the quantity names an element, that atom can be of another element from one member to the next, as the one that binds comes first. Outside metals each face has its own zero, its vacuum level, so a change of binding energy between faces includes that of their potentials, and spectra wouldn't show it as it stands. Members can differ in their site and coverage, and their own records have the known errors."], "members": [{"member": "MoO2Cl2", "note": "4f7/2 of surface Ir bonded to 9 Ir, and to O of the species; its own record has a doubt; its sort is unchecked against measurements", "r²SCAN": -0.05, "RPBE": -0.05, "PBEsol": -0.04}, {"member": "MoOCl4", "note": "4f7/2 of surface Ir bonded to 9 Ir, and to O of the species; its own record has a doubt; its sort is unchecked against measurements", "r²SCAN": -0.06, "RPBE": -0.06, "PBEsol": -0.05}, {"member": "MoCl5", "note": "4f7/2 of surface Ir bonded to 9 Ir, and to Cl and Mo of the species; its sort is unchecked against measurements", "r²SCAN": -0.2, "RPBE": -0.19, "PBEsol": -0.18}, {"member": "MoF6", "note": "4f7/2 of surface Ir bonded to 9 Ir, and to F of the species; its own record has a doubt; its sort is unchecked against measurements", "r²SCAN": -0.11, "RPBE": -0.12, "PBEsol": -0.1}], "agreement": {"margin": 0.1, "all methods": {"on_each_member's_sign": {"agree": 1, "disagree": 0, "too_close_to_tell": 3}, "on_each_pair's_order": {"agree": 2, "disagree": 0, "too_close_to_tell": 4}}, "RPBE against r²SCAN": {"on_each_member's_sign": {"agree": 2, "disagree": 0, "too_close_to_tell": 2}, "on_each_pair's_order": {"agree": 2, "disagree": 0, "too_close_to_tell": 4}, "mean_difference": 0.0, "mean_absolute_difference_as_percent_of_the_mean_size": 4.8, "mean_absolute_difference_in_changes_between_members_as_percent_of_their_mean_size": null}, "PBEsol against r²SCAN": {"on_each_member's_sign": {"agree": 1, "disagree": 0, "too_close_to_tell": 3}, "on_each_pair's_order": {"agree": 2, "disagree": 0, "too_close_to_tell": 4}, "mean_difference": 0.0125, "mean_absolute_difference_as_percent_of_the_mean_size": 11.9, "mean_absolute_difference_in_changes_between_members_as_percent_of_their_mean_size": null}}}]}